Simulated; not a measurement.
{"formula": "Rb3Ag2FeF9", "space_group": "P-3m1", "property": "plasma frequency and Fermi velocity", "method": {"name": "r²SCAN+U (U = 2.5 eV on Fe)", "program": "The DFT code and BoltzTraP2 26.3.1", "known_error": "In our tests on 28 metals, its plasma frequencies missed the measured ones by 13% in the median and were mostly too high, most of all in the magnets Fe and FeSn, at 1.7 and 2.6 times the measured."}, "notes": ["BoltzTraP2 interpolated the bands from 238 irreducible k-points. The sums over the Fermi surface are at 300 K, without spin–orbit coupling. The plasma frequency is Drude's, unscreened. All electrons are taken to have one mean free path λ, which isn't calculated. Correlations that make electrons heavier are left out.", "These figures depend on the U, and this method can leave a real Mott insulator metallic.", "These are the figures of the magnetic order that is given, and can change much with that order.", "The remaining notes are on the crystal's structure and ground state.", "r²SCAN+U can choose the wrong magnetic order, or give one to a crystal that really has none."], "caution": "The crystal's structure or ground state is in some doubt; see the notes after the results.", "structure": {"cell": {"a": 6.119, "c": 7.535}, "sites": [["Rb", "1a", 0, 0, 0], ["Rb", "2d", "1/3", "2/3", 0.3129], ["Ag", "2d", "1/3", "2/3", 0.8218], ["Fe", "1b", 0, 0, 0.5], ["F", "3e", 0.5, 0, 0], ["F", "6i", 0.1501, 0.8499, 0.6475]], "relaxed_in": "r²SCAN+U (U = 2.5 eV on Fe)", "starting_structure": "a calculated one from the Alexandria database"}, "values": {"plasma_frequency_eV": 0.81, "rms_fermi_velocity_1e5_m_per_s": 1.49, "resistivity_times_mean_free_path_1e-16_ohm_m2": 124, "lowest_plasma_frequency_eV": 0.57, "highest_plasma_frequency_eV": 0.91, "resistivity_times_mean_free_path_along_best_axis_1e-16_ohm_m2": 105, "resistivity_times_mean_free_path_along_worst_axis_1e-16_ohm_m2": 198, "spin_polarisation_of_current_percent": 100}, "ground_state": {"method": "r²SCAN+U", "program": "dft", "energy_above_hull_meV_per_atom": 10, "magnetic_order": "ferrimagnetic"}, "notes_on_the_results": {"notes": ["The plasma frequency is 0.91 eV in the ab plane and 0.57 along c, with a root mean square of 0.81.", "The resistivity times λ is 105 × 10⁻¹⁶ Ω m² in the ab plane and 198 along c, with a harmonic mean of 124.", "The mean plasma frequency is 0.81 eV for the majority spin and 0.00 eV for the minority spin, which add in squares. In these sums the two spins have 0.18 and 0.00 states per eV and atom. With one relaxation time, the current's spin polarisation is 100%, in favour of the majority spin.", "The remaining notes are on the crystal's structure and ground state.", "The Fe ions lie on a symmetry axis and, by a rough count from the net moment, may have their d level partly filled. Uniform strains that split it led to no clearly lower state, but no run started from a Jahn–Teller distortion that alternates from ion to ion. So r²SCAN+U could have missed a gap that needs such a distortion, or an order of the orbitals or charges.", "The ground state's Fermi level lies about 0.3 eV below a gap of about 1.4 eV, with 1 hole between them for every 15 atoms.", "The crystal comes out as a metal with its U, which suits insulators: a U favours moments, and an order of charges or orbitals that would open a gap can be missed."]}, "run_times": {"this_property": ["r²SCAN+U single point with band energies, 5 runs (15 atoms, 448 k-points, spin-polarised): from 31 s (bands at 320 k-points) to 49 s (bands at 50 k-points) on 16 vCPUs, summing to 3.2 min.", "BoltzTraP2, band interpolation and Boltzmann transport, 3 runs (15 atoms, 4 bands): from 2 s (50 irreducible k-points) to 2 s (238 irreducible k-points) on 4 vCPUs (AMD EPYC), summing to 6 s.", "Together these used 51 vCPU-minutes."]}}